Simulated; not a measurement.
{"formula": "Cs3Ca2SnCl9", "space_group": "P-3m1", "property": "spin–orbit splittings at the band edges", "method": {"name": "r²SCAN with spin–orbit coupling", "program": "dft", "known_error": "In our tests on 11 semiconductors with no atom heavier than tellurium, r²SCAN's split-off energies were typically 5% under the measured ones (in Carrier and Wei, arXiv:cond-mat/0403409), while its gaps are usually too narrow, and its spin splittings have had only one test against measurement (Sakano et al., arXiv:1205.3005)."}, "notes": ["The bands, and so the gap, were made self-consistent with spin–orbit coupling, with no atom moved.", "The crystal has an inversion, which with time reversal keeps every level twofold, so no band's spins are split.", "The remaining notes are on the crystal's structure and ground state.", "The gap of a halide in r²SCAN+rVV10 is typically 25 to 35% too narrow, by our tests.", "With spin–orbit coupling a gap in r²SCAN+rVV10 is usually too narrow, so it needn't be nearer the real one than the gap without."], "structure": {"cell": {"a": 7.674, "c": 9.409}, "sites": [["Cs", "1a", 0, 0, 0], ["Cs", "2d", "1/3", "2/3", 0.3352], ["Ca", "2d", "1/3", "2/3", 0.8395], ["Sn", "1b", 0, 0, 0.5], ["Cl", "3e", 0.5, 0, 0], ["Cl", "6i", 0.1699, 0.8301, 0.6718]], "relaxed_in": "r²SCAN+rVV10", "starting_structure": "a calculated one from the Alexandria database"}, "values": {"r²SCAN_gap_without_the_coupling_eV": 4.15, "r²SCAN_gap_with_the_coupling_eV": 3.98, "valence_top_at": "H", "conduction_bottom_at": "A", "valence_spin_splitting_meV": 0, "valence_spin_splitting_coefficient_α_eV_Å": 0, "conduction_split_off_energy_eV": 0.37, "conduction_spin_splitting_meV": 0, "conduction_spin_splitting_coefficient_α_eV_Å": 0}, "ground_state": {"method": "r²SCAN+rVV10", "program": "dft", "energy_above_hull_meV_per_atom": 20, "magnetic_order": "none"}, "notes_on_the_results": {"notes": ["Without the coupling, the conduction edge at A has three levels within 172 meV. With it, the second pair of levels there lies 349 meV higher than the first, and the third 450 meV higher. That fits one threefold level which the crystal field has split, with a split-off energy of 370 meV, though the levels' orbitals weren't examined.", "Without the coupling, the valence edge isn't a threefold level that lies clear of the other bands, so it gets no split-off energy."]}, "run_times": {"this_property": ["r²SCAN single point, 2 runs (15 atoms): 26 s (100 k-points) and 30 s (18 k-points) on 4 vCPUs (Intel Xeon).", "r²SCAN single point with band energies, 2 runs (15 atoms, 18 k-points): 25 s (bands at 13 k-points) and 70 s (bands at 25 k-points) on 4 vCPUs (Intel Xeon).", "r²SCAN+SOC single point with band energies (15 atoms, 18 k-points, with a search for the band edges over many further k-points): 16 s on 16 vCPUs (Intel Xeon).", "Together these used 14 vCPU-minutes."]}}